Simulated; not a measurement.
{"formula": "BaSe", "space_group": "Fm-3m", "property": "the elastic constants, and the bulk, shear and Young's moduli", "method": {"name": "small strains, starting from the crystal as relaxed in optB86b-vdW", "program": "VASP 6.6.1", "run_in": "optB86b-vdW", "as_run": ["VASP strained the relaxed crystal, in optB86b-vdW."], "in_general": "The cell is strained slightly along each independent direction, its atoms are relaxed, and the elastic constants are read from the stresses, in the ground state's own method and magnetic order. The moduli are Hill's means for a dense polycrystal at 0 K. They say how a perfect crystal gives at first, and nothing of when it yields or breaks. Our DFT code, VASP or ABINIT gives the forces and stresses, and our own scripts fit the constants to them. Outside our DFT code they also relax the atoms, and they correct VASP's stress for its cutoff."}, "notes": ["VASP strained the relaxed crystal, in optB86b-vdW."], "values": {"bulk_modulus_in_GPa": 40, "shear_modulus_in_GPa": 23, "Young's_modulus_in_GPa": 57}, "structure": {"cell": {"a": 6.591}, "sites": [["Ba", "4a", 0, 0, 0], ["Se", "4b", 0.5, 0.5, 0.5]], "relaxed_in": "optB86b-vdW", "starting_structure": "a measured one from the Crystallography Open Database"}, "notes_on_the_results": {"notes": ["Elastic constants in GPa (atoms relaxed under strains of about 1%): C₁₁ = 93.9, C₁₂ = 12.6, C₄₄ = 14.9.", "A polycrystal, by Hill's mean: bulk modulus 39.7 GPa, shear modulus 22.6 GPa, Young's modulus 56.9 GPa, Poisson's ratio 0.26."]}, "run_times": {"this_calculation": ["The learned potential PET-OMat, finite-difference Hessian to precondition DFT's relaxation, 2 runs (2 atoms): 1 s each on 4 vCPUs (AMD EPYC).", "VASP, optB86b-vdW relaxation in a fixed cell for the elastic constants, 2 runs (2 atoms, 7×7×7 k-mesh, 1 step): 24 to 27 s each on 16 vCPUs.", "Together these used 14 vCPU-minutes."]}}